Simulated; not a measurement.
{"formula": "ScNbFe2", "space_group": "Fm-3m", "property": "optical response and colour of a metal", "method": {"name": "r²SCAN", "program": "dft", "known_error": "In our tests on 21 metals, its reflectance near 633 nm missed the measured one by 4 percentage points in the median, but by 19 to 28 in copper, TiN and AuAl₂, and in an earlier test by 38 in VN."}, "notes": ["The spectrum is that of independent particles, without local fields or spin–orbit coupling. The free electrons' damping isn't calculated, but taken as 0.1 eV. The transitions between bands are smeared by 0.1 eV, and their lifetimes, which would smooth peaks and dips, are left out.", "A reflectance is a flat surface's at normal incidence, and the colour is that of its mirror reflection in daylight. They and ε are means over polarisations. The film is free-standing and has that mean ε, and the sunlight is AM1.5G. The sphere is far smaller than the wavelength, and a value for a range is a mean over photon energy. The dip is the lowest clear local minimum from 390 to 750 nm, and its place is only rough.", "These are the figures of the magnetic order that is given, and can change much with that order. The plasma energy and colour can be far off if the moments are false. Its magnetic order, with its orbitals, has less symmetry than the structure, and so adds to any difference between polarisations. Domains, or warmth, would average that part out.", "The lowest plasmon is taken as the first energy at which ε₁ rises through zero with an ε₂ under 2, or under 5 if that zero is sharp. The strongest peak of energy loss can lie far higher. Over 8 eV ε₁ often grazes zero, so the plasmon can be many eV wide, and another zero could have counted. Its energy hasn't been tested against measurement.", "The remaining notes are on the crystal's structure and ground state.", "r²SCAN puts the magnetic metals Cr, Fe and Co too low in energy beside many of their compounds, so one that has been made can seem unstable, most of all where that element is among its competing phases.", "r²SCAN can give a metal moments that are too large, or that the real one lacks, and can choose the wrong order."], "caution": "The crystal's structure or ground state is in some doubt; see the notes after the results.", "values": {"unscreened_plasma_energy_of_free_electrons_eV": 3.33, "polarisation_of_plasmon_and_onset": "in the direction in which the crystal conducts best", "lowest_plasmon_eV": 11.15, "interband_onset_eV": null, "reflectance_percent": {"450 nm": 55, "550 nm": 57, "633 nm": 58, "650 nm": 59}, "permittivity_at_633_nm": {"ε1": 1.6, "ε2": 27}, "dip_in_reflectance": {"wavelength_nm": 480, "reflectance_percent": 52}, "interband_ε2": {"0.5 eV": 64, "0.75 eV": 49, "1 eV": 42, "1.25 eV": 37, "1.5 eV": 34, "2 eV": 26, "3 eV": 21, "5 eV": 12}, "colour_CIELAB": {"L*": 80, "a*": 1, "b*": 2, "C*": 3}, "sunlight_absorbed_by_an_opaque_piece_percent": 40, "daylight_through_a_10_nm_film_percent": 18, "width_of_hyperbolic_range_eV": null, "absorption_of_a_small_sphere_in_water_um2_per_um3": {"400 to 700 nm": 11, "700 to 1350 nm": 3.9}, "mean_interband_ε2_from_800_to_2500_nm": 44}, "structure": {"cell": {"a": 6.2}, "sites": [["Sc", "4a", 0, 0, 0], ["Nb", "4b", 0.5, 0.5, 0.5], ["Fe", "8c", 0.25, 0.25, 0.25]], "relaxed_in": "r²SCAN", "starting_structure": "a calculated one from the Alexandria database"}, "ground_state": {"method": "r²SCAN", "program": "dft", "energy_above_hull_meV_per_atom": 173, "magnetic_order": "antiferromagnetic"}, "notes_on_the_results": {"notes": ["The free electrons' plasma energy is 3.33 eV (3.6 along a, 3.6 along b and 2.6 along c). The plasmon is given for light polarised in the direction in which the crystal conducts best. That polarisation's ε₁ first rises through zero at 0.91 eV, but with an ε₂ of 45 that is too damped to count as a plasmon. The lowest zero that is sharp, or has little loss, is the plasmon at 11.15 eV.", "For light polarised in the direction in which the crystal conducts best, the ε₂ of the transitions between bands is already over 1 at 0.3 eV, the lowest energy that is looked at, so no onset is given. A clear window, in which it stays under 1 just above the plasmon, is looked for only where the plasmon lies under 5 eV.", "At 633 nm, by axis, ε is −2.6 + 26i along a, −2.6 + 26i along b and 10 + 29i along c. Depending on the polarisation, the reflectance runs from 55 to 60%, a contrast of 4 points by the unrounded values.", "The absorption of a small sphere of it in water has no strong, clear peak between 0.5 and 5 eV, but rises to 44 μm² per μm³ by 5 eV. The sphere's plasmon needs ε₁ near −3.5 and a small ε₂.", "From 1.59 eV to 2.44 eV, ε₁ is negative for one polarisation and positive for another, and that is the widest of several such stretches. But to count as hyperbolic it has to be larger in size than ε₂ in both, and no such range is 0.05 eV wide. Within that stretch it comes nearest at 1.96 eV, where ε is −2.6 + 26i along a and 10 + 29i along c.", "The order of its spins splits polarisations that the structure makes alike, so its contrast between polarisations and any hyperbolic range may owe something to that order, and aren't given as values.", "The remaining notes are on the crystal's structure and ground state.", "In its magnetic order, a distortion strains the crystal by up to 0.6%, which is averaged out in the structure that is given."]}, "run_times": {"this_property": ["r²SCAN single point with independent-particle optics (8 atoms, 720 k-points, 180-point k-mesh for the optics, 135 bands, k·p interpolation between the k-points, spin-polarised): 96 s on 4 vCPUs (AMD EPYC)."]}}